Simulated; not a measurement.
{"formula": "Na2Mg2RuH8", "space_group": "Pbam", "property": "Seebeck coefficient against doping and temperature", "of": {"carriers": "electrons"}, "method": {"name": "Boltzmann equation at a constant relaxation time, on r²SCAN's bands with spin–orbit coupling", "program": "The DFT code and BoltzTraP2 26.3.1", "known_error": "In our only tests with gaps over 1 eV in r²SCAN, on three oxides and TiCoSb, whose gaps reach 2.2 eV, it fell short of all 14 measured coefficients, typically by a third. Our checks add no k-points between the lines that a note describes, so a value can occasionally be off by several times what they show, above all where many bands cross near an edge, as in a supercell."}, "notes": ["Each mass is that of one parabolic band with as many electrons and the same conductivity or Seebeck coefficient.", "While one sign of carrier conducts, the coefficient depends on how the relaxation time changes with energy, and not on its length. The second set of values has scattering in proportion to the density of states, which in doped crystals missed measurements by more, nearly always falling short, and sometimes had the wrong sign.", "The highest power factor is sought among the dopings of 10¹⁷ to 10²¹ per cm³ that give the coefficient the carriers' own sign, and leave the Fermi level within 0.5 eV of the gap.", "Doping only moves the Fermi level in the static crystal's bands, which is crude at 10²¹ per cm³. Phonon drag and polarons are left out, and whether the crystal can be so doped or so heated isn't calculated.", "The remaining notes are on the crystal's structure and ground state.", "The gap in r²SCAN is typically 20 to 30% too narrow, by our tests."], "caution": "Some of these results are doubtful; see the notes after them.", "structure": {"cell": {"a": 5.337, "b": 11.005, "c": 4.619}, "sites": [["Na", "4g", 0.0016, 0.3595, 0], ["Mg", "4h", 0.041, 0.868, 0.5], ["Ru", "2a", 0, 0, 0], ["H", "4g", 0.0394, 0.847, 0], ["H", "4h", 0.1434, 0.2808, 0.5], ["H", "8i", 0.2264, 0.0137, 0.2528]], "relaxed_in": "r²SCAN", "starting_structure": "a calculated one from the Materials Cloud three-dimensional crystals database, as copied in the data set Massive Atomic Diversity"}, "values": {"net_doping_per_cm3": [1e+18, 1e+19, 1e+20, 1e+21], "seebeck_coefficient_microvolt_per_K": {"300 K": [-579, -381, -184, -42], "600 K": [-645, -446, -249, -81], "900 K": [-688, -490, -293, -114]}, "seebeck_coefficient_with_scattering_by_density_of_states_microvolt_per_K": {"300 K": [-575, -377, -180, -25], "600 K": [-630, -431, -233, -52], "900 K": [-661, -463, -264, -74]}, "seebeck_coefficient_by_axis_microvolt_per_K": {"a": {"300 K": [-581, -383, -187, -47], "600 K": [-649, -451, -254, -86], "900 K": [-694, -495, -298, -118]}, "b": {"300 K": [-569, -371, -177, null], "600 K": [-656, -458, -264, null], "900 K": [-730, -532, -337, null]}, "c": {"300 K": [-578, -380, -182, -38], "600 K": [-642, -443, -246, -74], "900 K": [-682, -484, -286, -106]}}, "conductivity_over_relaxation_time_1e18_per_ohm_m_s": {"300 K": [0.034, 0.34, 3.4, 33], "600 K": [0.033, 0.33, 3.3, 32], "900 K": [0.033, 0.33, 3.3, 31]}, "conductivity_over_relaxation_time_by_axis_1e18_per_ohm_m_s": {"a": {"300 K": [0.038, 0.38, 3.8, 39], "600 K": [0.038, 0.38, 3.9, 39], "900 K": [0.039, 0.39, 3.9, 39]}, "b": {"300 K": [0.0029, 0.029, 0.28, null], "600 K": [0.0028, 0.028, 0.28, null], "900 K": [0.0031, 0.031, 0.32, null]}, "c": {"300 K": [0.061, 0.61, 6.1, 55], "600 K": [0.059, 0.59, 5.9, 54], "900 K": [0.057, 0.57, 5.6, 52]}}, "fermi_level_above_the_conduction_band_bottom_eV": {"300 K": [-0.12, -0.06, 0.01, 0.21], "600 K": [-0.28, -0.16, -0.03, 0.2], "900 K": [-0.45, -0.27, -0.09, 0.19]}, "conductivity_mass_in_electron_masses": {"300 K": [0.83, 0.83, 0.83, 0.86], "600 K": [0.84, 0.84, 0.84, 0.87], "900 K": [0.86, 0.86, 0.86, 0.9]}, "seebeck_mass_in_electron_masses": {"300 K": [1.9, 1.9, 1.8, 1.4], "600 K": [1.6, 1.6, 1.6, 1.4], "900 K": [1.5, 1.5, 1.5, 1.4]}, "highest_power_factor_over_relaxation_time_1e10_W_per_m_K2_s": {"300 K": 12, "600 K": 25, "900 K": 42}, "doping_at_that_power_factor_per_cm3": {"300 K": 1e+20, "600 K": 3e+20, "900 K": 6e+20}, "seebeck_coefficient_at_that_power_factor_microvolt_per_K": {"300 K": -165, "600 K": -158, "900 K": -150}, "gap_of_these_bands_eV": 3.18}, "ground_state": {"method": "r²SCAN", "program": "dft", "energy_above_hull_meV_per_atom": 0, "magnetic_order": "none"}, "notes_on_the_results": {"notes": ["The bands have a gap of 3.18 eV, against a gap of 3.19 eV without spin–orbit coupling.", "Within 0.3 eV of their bottom, the conduction bands have minima at the zone-boundary point k = (0.5, 0.5, 0.5) (one valley, shared by 2 bands) and at Γ (one valley, 0.15 eV higher). Here k is in the reciprocal axes of the conventional cell. Valleys with a barrier of under 15 meV between them count as one. Where two bands cross, the interpolation can make the crossing look like a valley.", "The sums count the calculated bands' states within 1.2 eV of the band edges, with BoltzTraP2's limit on the Fermi function's argument (fd._FD_XMAX) set to 60. For the second set, our script finds the mean squared velocity at each energy in bins of 0.005 meV, on up to eight randomly shifted k-meshes.", "BoltzTraP2 interpolated the bands from 310 k-points that symmetry leaves distinct, and misses further points near the edges by about 2 meV. The crystal's lattice planes lie up to 11.0 Å apart, so each k-point near a band edge was put on a line of 12 across the zone, at right angles to those planes. As a check, the sums were repeated with lines of half as many, and with a Fourier series that is smoother from one line to the next, each time with other random shifts. That changes the given tables of Seebeck coefficients and conductivities by 5% or less, with a coefficient's size taken as at least 86 μV/K and at most 500. Any that it changes by over 5%, or doesn't give, is null, as is an axis's coefficient wherever its conductivity is. So is any mass or power factor that rests on one, or itself changes by over 10%, or whose best doping isn't settled.", "The values without an axis are for grains of all orientations side by side. It can conduct under 5% as well along b as it does at best, so the coefficient there is of little use."]}, "run_times": {"this_property": ["r²SCAN+SOC single point with band energies, 3 runs (26 atoms, 40 k-points): from 17 s (bands at 36 k-points) to 28 s (bands at 105 k-points) on 16 vCPUs (AMD EPYC), summing to 62 s.", "r²SCAN+SOC single point with band energies (26 atoms, 40 k-points, bands at 152 k-points): 66 s on 16 vCPUs (Intel Xeon).", "BoltzTraP2, band interpolation and Boltzmann transport, 3 runs (26 atoms, 12 bands): from 17 s to 19 s (both of those: 310 irreducible k-points) on 4 vCPUs (AMD EPYC), summing to 53 s.", "BoltzTraP2, band interpolation and search for valleys (26 atoms, 12 bands, 164 irreducible k-points): 2 s on 4 vCPUs (AMD EPYC).", "Together these used 38 vCPU-minutes."]}}